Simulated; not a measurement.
{"formula": "RhPt2Zn4", "space_group": "I4/mmm", "property": "optical response and colour of a metal", "method": {"name": "r²SCAN", "program": "dft", "known_error": "In our tests on 21 metals, its reflectance near 633 nm missed the measured one by 4 percentage points in the median, but by 19 to 28 in copper, TiN and AuAl₂, and in an earlier test by 38 in VN."}, "notes": ["The spectrum is that of independent particles, without local fields or spin–orbit coupling. The free electrons' damping isn't calculated, but taken as 0.1 eV. The transitions between bands are smeared by 0.1 eV, and their lifetimes, which would smooth peaks and dips, are left out.", "A reflectance is a flat surface's at normal incidence, and the colour is that of its mirror reflection in daylight. They and ε are means over polarisations. The film is free-standing and has that mean ε, and the sunlight is AM1.5G. The sphere is far smaller than the wavelength, and a value for a range is a mean over photon energy.", "The lowest plasmon is taken as the first energy at which ε₁ rises through zero with an ε₂ under 2, or under 5 if that zero is sharp. The strongest peak of energy loss can lie far higher. Over 8 eV ε₁ often grazes zero, so the plasmon can be many eV wide, and another zero could have counted. Its energy hasn't been tested against measurement."], "structure": {"cell": {"a": 5.833, "c": 6.265}, "sites": [["Rh", "2a", 0, 0, 0], ["Pt", "4c", 0, 0.5, 0], ["Zn", "8f", 0.25, 0.25, 0.25]], "relaxed_in": "r²SCAN", "starting_structure": "a calculated one from the Alexandria database"}, "values": {"unscreened_plasma_energy_of_free_electrons_eV": 5.45, "least_unscreened_plasma_energy_over_polarisations_eV": 4.4, "polarisation_of_plasmon_and_onset": "along c", "lowest_plasmon_eV": 12.35, "interband_onset_eV": null, "reflectance_percent": {"450 nm": 56, "550 nm": 57, "633 nm": 60, "650 nm": 60}, "permittivity_at_633_nm": {"ε1": -3.6, "ε2": 21}, "interband_ε2": {"0.5 eV": 23, "0.75 eV": 20, "1 eV": 17, "1.25 eV": 20, "1.5 eV": 23, "2 eV": 20, "3 eV": 11, "5 eV": 5.7}, "plasmonic_quality_−ε1/ε2_at_633_nm": 0.18, "colour_CIELAB": {"L*": 81, "a*": 1, "b*": 2, "C*": 2}, "sunlight_absorbed_by_an_opaque_piece_percent": 39, "daylight_through_a_10_nm_film_percent": 25, "width_of_hyperbolic_range_eV": 0.0, "absorption_of_a_small_sphere_in_water_um2_per_um3": {"400 to 700 nm": 18, "700 to 1350 nm": 5.1}, "mean_interband_ε2_from_800_to_2500_nm": 20}, "ground_state": {"method": "r²SCAN", "program": "dft", "energy_above_hull_meV_per_atom": 35, "magnetic_order": "none"}, "notes_on_the_results": {"notes": ["The free electrons' plasma energy is 5.45 eV (4.4 across c and 7.1 along c). The plasmon is given for light polarised along c, where the crystal conducts best. That polarisation's ε₁ first rises through zero at 3.36 eV, but with an ε₂ of 6.9 that is too damped to count as a plasmon. The lowest zero that is sharp, or has little loss, is the plasmon at 12.35 eV.", "Up to 8 eV, the mean ε₂ of the transitions between bands has a local peak of 23 at 1.6 eV. For light polarised along c, the ε₂ of the transitions between bands is already over 1 at 0.3 eV, the lowest energy that is looked at, so no onset is given. A clear window, in which it stays under 1 just above the plasmon, is looked for only where the plasmon lies under 5 eV.", "At 633 nm, by axis, ε is 0.61 + 24i across c and −12 + 15i along c. Depending on the polarisation, it reflects 56% across c and 69% along c, a contrast of 13 points.", "The absorption of a small sphere of it in water has no strong, clear peak between 0.5 and 5 eV, but rises to 63 μm² per μm³ by 5 eV. The sphere's plasmon needs ε₁ near −3.5 and a small ε₂.", "From 5.67 eV to 8 eV, the highest that is looked at, ε₁ is negative for one polarisation and positive for another, and that is the widest of several such stretches. But to count as hyperbolic it has to be larger in size than ε₂ in both, and no such range is 0.05 eV wide. Within that stretch it comes nearest at 6.09 eV, where ε is 0.75 + 5.4i across c and −0.72 + 5.2i along c."]}, "run_times": {"this_property": ["r²SCAN single point with independent-particle optics (7 atoms, 576 k-points, 288-point k-mesh for the optics, 102 bands, k·p interpolation between the k-points): 73 s on 4 vCPUs (AMD EPYC)."]}}